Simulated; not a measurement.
{"formula": "Al4SnO7", "space_group": "Pmn2_1", "property": "point defect", "of": {"defect": "Si on Al's site", "site": ["Al", "4b", 0.1207, 0.1699, 0]}, "method": {"name": "r²SCAN supercell at one k-point, searched from several starting structures in PBEsol, corrected for its size, and set against HSE06's band edges", "program": "VASP 6.6.1, with our DFT code for the band edges and the permittivity, and pydefect 0.10.1 for the correction"}, "notes": ["The remaining notes are on the crystal's structure and ground state.", "The gap in r²SCAN is typically 20 to 30% too narrow, by our tests."], "caution": "Some of these results are doubtful; see the notes after them.", "structure": {"cell": {"a": 12.64, "b": 5.177, "c": 4.966}, "sites": [["Al", "4b", 0.1207, 0.1699, 0], ["Al", "4b", 0.2443, 0.6732, 0.0139], ["Sn", "2a", 0, 0.6663, 0.3401], ["O", "2a", 0, 0.3104, 0.1005], ["O", "4b", 0.1237, 0.8375, 0.0835], ["O", "4b", 0.1479, 0.1957, 0.6646], ["O", "4b", 0.2199, 0.3643, 0.1676]], "relaxed_in": "r²SCAN", "starting_structure": "a calculated one from the Alexandria database"}, "values": {"host_band_gap_eV": 4.67, "stable_charges": [1, 0], "transition_levels": [{"charges": "+1/0", "above_valence_band_eV": 3.85, "below_conduction_band_eV": 0.82}], "formation_energy_with_fermi_level_at_valence_band_top_eV": {"+1": -1.98, "0": 1.87, "-1": 6.72}, "formation_energy_with_fermi_level_in_mid_gap_eV": 0.36, "growth_for_these_energies": {"favours_the_defect": "most", "chemical_potentials_from_elements_at_0_K_eV": {"Si": -3.5, "Al": -4.07}, "in_equilibrium_with": ["the phases into which the crystal would decompose, in its place", "elemental Sn", "solid Al₂O₃ from the Materials Project", "solid SnO₂ from the Materials Project", "solid Al₂SiO₅ from the Materials Project"]}, "unpaired_electrons": {"+1": 0, "0": 1}, "capture_of_a_carrier": {"charge_before": 0, "captures": "hole", "zero_phonon_line_eV": 3.85, "relaxation_energy_eV": 1.09, "mean_phonon_energy_meV": 55, "huang_rhys_factor": 19.7, "classical_barrier_to_nonradiative_capture_eV": 1.75, "emission_peak_if_radiative_eV": 2.76, "emission_width_at_300_K_eV": 0.65}}, "ground_state": {"method": "r²SCAN", "program": "our DFT code", "energy_above_hull_meV_per_atom": 110, "magnetic_order": "none"}, "notes_on_the_results": {"notes": ["Charges from +1 to −1 were calculated, in a supercell of 96 atoms whose images lie 10.4 Å apart. There, at one mean-value k-point, away from Γ, VASP relaxed 13 defect structures with PBEsol, and then, with r²SCAN, the best at each charge that the defect held. A relaxation stops, often at its first step in the second functional, once it is predicted to gain under 4 meV more in the first or 8 meV in the second, and that gain is counted. One that runs out of steps may have up to 50 meV left. The size correction (after Kumagai and Oba) uses a static permittivity of 5.7 to 8.5 by axis. Of two sites it is on the one that is lowest at a charge of +1, by 0.17 eV in PBEsol. Its other charges were started only there, and on another site its levels may differ.", "Aligned by the mean electrostatic potential, HSE06's valence-band top lies 0.50 eV below r²SCAN's, and its conduction-band bottom 0.22 eV above r²SCAN's, whose gap is 3.95 eV with the supercell's settings. These values leave out spin–orbit coupling, which narrows the ground state's gap by 0.02 eV. Unless it is said below, a deep level stays put while those edges move, so its depth changes by that edge's shift.", "No negative state was found to be stable in the gap (though the crossing (0/−1) lies only 0.19 eV inside the conduction band).", "At a charge of +1, it has 4 O at 1.60 to 1.69 Å, where Al had 4 O at 1.71 to 1.81 Å. At a charge of 0, with one unpaired electron and 71% of the atoms' spin on one Sn, it has 4 O at 1.59 to 1.70 Å, where Al had 4 O at 1.71 to 1.81 Å.", "At a charge of −1 it or the atoms near it can rearrange, but the best such structure that was found misses being stable by 0.19 eV where it comes nearest: it has 3 O at 1.65 to 1.71 Å, where Al had 4 O at 1.71 to 1.81 Å (of which 1 O is now 3.27 Å away), and lies 0.4 Å off the site, and one O atom has moved 1.8 Å away from the defect's site.", "These energies put the crystal 110 meV per atom above its competing phases of other formulas, so it is taken as level with them, which narrows the chemical potentials' range or fixes them.", "At a charge of 0 the defect can capture a hole from the valence-band top, which frees 3.85 eV. The atoms then move, by 4.9 amu^½ Å in mass-weighted distance, and give 1.09 eV to phonons, so the emission peaks at 2.76 eV. Of that relaxation, 0.24 eV is the correction for the cell's size, mostly for the ions' polarisation beyond it. The motion and its forces are only those within the cell. By the forces that set off that motion, the phonons' mean energy is 55 meV, and so the Huang–Rhys factor is 20. That makes the band 0.58 eV wide at half its height in the cold, and 0.65 eV at 300 K. The two states' parabolas cross 1.8 eV up, which is the classical barrier to capture without light. Any error in HSE06's gap passes into these energies. Stiff modes rule the phonons' mean energy, so the Huang–Rhys factor is a lower bound. The hole is taken from its band's edge, though by this method it first traps itself in this crystal, by 0.74 eV, which would lower the zero-phonon line by as much. In our tests in GaN, this method's emission peaks were 0.15 to 0.9 eV too low.", "O₂ is taken as no richer than at 1000 K and 1 bar, and all else is at 0 K. With the Fermi level less than 1.98 eV above the valence-band top its energy is below zero, so it would form until it had pushed the Fermi level back. No growth is in equilibrium with so unstable a crystal. Its own atoms' chemical potentials are on average 0.11 eV higher than those that are used, and one element's may be many times that, which would shift the formation energies, but not the levels.", "Only the nearest neighbours are listed, so longer bonds may be left out. HSE06 often makes so wide a gap too narrow, by a few tenths of an eV or, in the widest, by over 2 eV, so levels may lie further from one edge or both than is given, and one just inside the true gap may be missed. The edges' error also passes into the formation energies of charged states, and of those with a shallow or localised carrier."], "on_the_method": {"known_error": "Twenty donors' levels were 0.15 eV from measured ones on average, but the seven deeper than 0.1 eV were 0.4 off and the worst 1.4; formation energies were 0.5 eV off for Schottky and Frenkel pairs, nearly all in halides, and a like calculation of neutral oxygen vacancies was 0.8 eV off."}}, "run_times": {"this_property": ["Our DFT code, r²SCAN single point (24 atoms, 32 k-points): 14 s on 4 vCPUs (AMD EPYC).", "Our DFT code, HSE06 single point with band energies (24 atoms, 18 k-points, bands at 1 k-point): 74 s on 16 vCPUs (AMD EPYC).", "Our DFT code, r²SCAN single point with band energies (24 atoms, 64 k-points, bands at 4 k-points): 19 s on 4 vCPUs (AMD EPYC).", "Our DFT code, r²SCAN DFPT Γ-point phonons, permittivity and Born charges with their ground state (24 atoms, 32 k-points, further k-points of its own for the field's response): 62 s on 16 vCPUs (AMD EPYC).", "pydefect, finite-size charge corrections, 14 runs: 2 to 3 s each on 4 vCPUs (AMD EPYC), summing to 39 s.", "Its runs, timed or not, include those on the perfect crystal, and any on an element, but not those behind its hull of competing phases."]}}